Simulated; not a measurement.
{"material": "Ta(110) on SiO₂(001) (α-cristobalite structure)", "family": "metal films on ceramics with which they would react", "design": {"metal": "Ta(110)", "substrate": "cristobalite-SiO2(001)"}, "interface": "Ta(110) on SiO₂(001) (α-cristobalite structure)", "metal_structure": "bcc", "model": "A clean film on a clean face, at 0 K. It is strained to a common cell with at least six of its atoms to a layer, and never to a smaller one or a multiple of that, even where the two lattices match, so it usually meets the face at many different sites. The work of adhesion is the work to part them, or twice the metal's surface energy if that is less. The contact angle follows from it by the Young–Dupré equation.", "method": "r²SCAN+rVV10 with PAW at 450 eV, in the DFT code. The learned potential PET-MAD searched for the face's reconstruction and the film's placing, and DFT relaxed the lowest that it found, with the ceramic's lower half held and the film's outer layers rigid. There is no dipole correction. The ceramic's surface energy is that of the lowest reconstruction that PET-MAD found in short searches of the face's smallest cell and of larger ones, by r²SCAN+rVV10, with its own PAW datasets and a smooth cutoff centred on 540 eV. It was relaxed on the slab's top, and the underside's share was taken off, so that the value is for a slab with it on both faces. A longer search might lower it. Each material's crystal, the ceramic's surface energy, the metal's and an insulator's band edges were calculated once beforehand, and aren't among this design's timed runs. The crystals and edges are from the DFT code, and a surface energy whose method isn't given above is from the DFT code.", "check_against_measurements": {"summary": "This method failed its check. On 45 pairs that would react, changes in the work of adhesion were 1.3 J/m² from those of liquid drops, mostly read at second hand, where 0.45 was allowed and predicting none gives 0.94. Under half of the large changes had the right sign. The drops' works were divided by 0.78, for temperature. A real drop lies on the products of its reaction, while this film lies on the unreacted crystal. The angle was not scored, and the height and any barrier are unchecked.", "properties": {}}, "caution": "Some of these results are doubtful; see the notes after them.", "work_of_adhesion_J_per_m2": null, "work_to_part_J_per_m2": null, "work_to_part_before_sides_relax_J_per_m2": null, "work_to_part_by_PET_MAD_J_per_m2": null, "given_back_as_sides_relax_J_per_m2": null, "contact_angle_degrees": null, "metal_surface_energy_J_per_m2": 2.86, "ceramic_surface_energy_mean_of_both_faces_J_per_m2": 0.92, "first_layer_above_highest_ceramic_atom_angstrom": 1.27, "first_layer_to_nearest_ceramic_atom": {"Ta–O": {"least_angstrom": 2.15, "mean_angstrom": 2.21, "film_atoms": 6, "film_atoms_near_the_least": 6, "near_means_within_angstrom": 0.35}, "Ta–Si": {"least_angstrom": 2.75, "mean_angstrom": 2.83, "film_atoms": 6, "film_atoms_near_the_least": 6, "near_means_within_angstrom": 0.35}}, "in_the_top_angstrom_of_a_cell_of_the_bare_face": "2 O and 1 Si, for the reconstruction under the film", "area_angstrom2": 48.0, "film_principal_strains": [0.0508, -0.0093], "angle_as_laid_between_film_shortest_in_plane_bond_and_face_shortest_repeat_degrees": 33.7, "k_mesh": [5, 3, 1], "electron_barrier_with_HSE06_edges_eV": 3.05, "ceramic_HSE06_gap_on_its_mesh_eV": 7.63, "barrier_range_over_the_middle_atoms_eV": 0.26, "barrier_definition": "The bulk's HSE06 conduction edge, lined up on the electrostatic potential at the slab's middle atoms, less the slab's r²SCAN+rVV10 Fermi level. The range is the span of those atoms' line-ups. That span is between single sites of a thin, relaxed slab, and isn't the mean's error. In 173 test designs the innermost atoms alone moved the mean by at most about 0.25 eV.", "bulk_HSE06_and_r2SCAN_edges_seconds_on_16_CPUs": 22, "crystals": ["SiO₂ is indexed in P41212, with a = 4.897 Å, c = 6.746 Å, as DFT relaxed it. It started from the Crystallography Open Database's entry 9009686, which PET-MAD relaxed first."], "structure_relaxed_by_PET_MAD": {"cell_angstrom": [[4.897, 0.0, 0.0], [0.0, 9.794, 0.0], [0.0, 0.0, 32.546]], "elements": ["O", "O", "Si", "Si", "O", "O", "O", "O", "Si", "Si", "O", "O", "O", "O", "Si", "Si", "O", "O", "O", "O", "Si", "Si", "O", "O", "O", "O", "Si", "Si", "O", "O", "O", "O", "Si", "Si", "O", "O", "O", "O", "Si", "Si", "O", "O", "O", "O", "Si", "Si", "O", "O", "Ta", "Ta", "Ta", "Ta", "Ta", "Ta", "Ta", "Ta", "Ta", "Ta", "Ta", "Ta", "Ta", "Ta", "Ta", "Ta", "Ta", "Ta", "Ta", "Ta", "Ta", "Ta", "Ta", "Ta"], "positions_angstrom": [[1.147, 1.602, 5.5], [1.147, 6.499, 5.5], [1.541, 2.886, 6.191], [1.541, 7.783, 6.191], [3.012, 3.51, 6.319], [3.012, 8.407, 6.319], [0.602, 3.776, 7.143], [0.602, 8.673, 7.143], [3.949, 3.969, 7.555], [3.949, 8.866, 7.555], [3.718, 0.605, 7.981], [3.718, 5.502, 7.981], [3.603, 3.058, 8.854], [3.603, 7.955, 8.854], [3.369, 1.516, 9.265], [3.369, 6.412, 9.265], [1.819, 1.313, 9.672], [1.819, 6.21, 9.672], [4.269, 1.137, 10.552], [4.269, 6.034, 10.552], [0.919, 0.921, 10.955], [0.919, 5.818, 10.955], [1.147, 4.272, 11.356], [1.147, 9.169, 11.356], [1.305, 1.824, 12.242], [1.252, 6.719, 12.258], [1.531, 3.37, 12.64], [1.464, 8.267, 12.654], [3.064, 3.595, 13.102], [2.997, 8.476, 13.103], [0.632, 3.734, 13.931], [0.542, 8.669, 13.927], [3.997, 3.955, 14.362], [3.902, 8.867, 14.367], [3.61, 0.599, 14.801], [3.774, 5.492, 14.806], [3.696, 3.052, 15.677], [3.576, 7.945, 15.666], [3.351, 1.533, 16.082], [3.978, 6.439, 16.088], [1.81, 1.453, 16.558], [3.041, 5.951, 17.333], [4.284, 1.057, 17.339], [5.516, 6.397, 16.581], [0.883, 1.472, 17.911], [1.56, 6.382, 17.923], [0.975, 5.016, 18.834], [1.451, 9.898, 18.828], [2.575, 4.834, 20.256], [4.871, 6.508, 20.131], [2.309, 8.204, 19.97], [4.756, 9.731, 20.251], [2.458, 11.408, 20.122], [5.022, 3.305, 19.969], [2.467, 3.237, 22.401], [4.92, 4.88, 22.364], [2.418, 6.54, 22.339], [4.855, 8.135, 22.402], [2.404, 9.78, 22.362], [4.905, 11.438, 22.337], [2.438, 4.892, 24.716], [4.886, 6.524, 24.716], [2.438, 8.156, 24.716], [4.886, 9.788, 24.716], [2.438, 11.421, 24.716], [4.886, 3.259, 24.716], [2.438, 3.259, 27.046], [4.886, 4.892, 27.046], [2.438, 6.524, 27.046], [4.886, 8.156, 27.046], [2.438, 9.789, 27.046], [4.886, 11.421, 27.046]]}, "structure_relaxed_by_DFT": {"cell_angstrom": [[4.897, 0.0, 0.0], [0.0, 9.794, 0.0], [0.0, 0.0, 32.546]], "elements": ["O", "O", "Si", "Si", "O", "O", "O", "O", "Si", "Si", "O", "O", "O", "O", "Si", "Si", "O", "O", "O", "O", "Si", "Si", "O", "O", "O", "O", "Si", "Si", "O", "O", "O", "O", "Si", "Si", "O", "O", "O", "O", "Si", "Si", "O", "O", "O", "O", "Si", "Si", "O", "O", "Ta", "Ta", "Ta", "Ta", "Ta", "Ta", "Ta", "Ta", "Ta", "Ta", "Ta", "Ta", "Ta", "Ta", "Ta", "Ta", "Ta", "Ta", "Ta", "Ta", "Ta", "Ta", "Ta", "Ta"], "positions_angstrom": [[1.147, 1.602, 5.5], [1.147, 6.499, 5.5], [1.541, 2.886, 6.191], [1.541, 7.783, 6.191], [3.012, 3.51, 6.319], [3.012, 8.407, 6.319], [0.602, 3.776, 7.143], [0.602, 8.673, 7.143], [3.949, 3.969, 7.555], [3.949, 8.866, 7.555], [3.718, 0.605, 7.981], [3.718, 5.502, 7.981], [3.603, 3.058, 8.854], [3.603, 7.955, 8.854], [3.369, 1.516, 9.265], [3.369, 6.412, 9.265], [1.819, 1.313, 9.672], [1.819, 6.21, 9.672], [4.269, 1.137, 10.552], [4.269, 6.034, 10.552], [0.919, 0.921, 10.955], [0.919, 5.818, 10.955], [1.147, 4.272, 11.356], [1.147, 9.169, 11.356], [1.339, 1.828, 12.222], [1.23, 6.724, 12.255], [1.573, 3.371, 12.636], [1.447, 8.27, 12.665], [3.112, 3.624, 13.062], [2.989, 8.451, 13.084], [0.68, 3.711, 13.93], [0.52, 8.713, 13.916], [4.042, 3.965, 14.345], [3.868, 8.881, 14.362], [3.495, 0.605, 14.757], [3.888, 5.514, 14.764], [3.694, 3.054, 15.631], [3.56, 7.944, 15.645], [3.292, 1.547, 16.055], [4.025, 6.451, 16.073], [1.763, 1.56, 16.562], [3.052, 5.886, 17.244], [4.258, 1.004, 17.247], [5.548, 6.506, 16.596], [0.798, 1.524, 17.896], [1.634, 6.43, 17.913], [0.974, 5.068, 18.778], [1.443, 9.96, 18.774], [2.59, 4.789, 20.162], [4.771, 6.478, 20.068], [2.265, 8.188, 19.925], [4.726, 9.688, 20.16], [2.542, 11.375, 20.062], [5.051, 3.29, 19.92], [2.486, 3.204, 22.335], [4.914, 4.841, 22.316], [2.408, 6.502, 22.286], [4.831, 8.102, 22.336], [2.403, 9.741, 22.317], [4.909, 11.4, 22.284], [2.434, 4.85, 24.595], [4.883, 6.482, 24.595], [2.434, 8.115, 24.595], [4.883, 9.747, 24.595], [2.434, 11.379, 24.595], [4.883, 3.218, 24.595], [2.434, 3.218, 26.925], [4.883, 4.85, 26.925], [2.434, 6.482, 26.925], [4.883, 8.115, 26.925], [2.434, 9.747, 26.925], [4.883, 11.379, 26.925]]}, "notes_on_the_results": {"warnings": ["The film wasn't laid on the reconstruction whose surface energy is given, but on a costlier one. On the lower one its height, its structure and any barrier could differ a good deal.", "By PET-MAD's energies of known phases, these two would react, by 0.25 eV an atom. This is their contact before any new phase has grown."], "why_null": "Values of work_of_adhesion_J_per_m2, work_to_part_J_per_m2, work_to_part_before_sides_relax_J_per_m2, work_to_part_by_PET_MAD_J_per_m2, given_back_as_sides_relax_J_per_m2 and contact_angle_degrees that aren't known to be sound are left out."}, "run_times": ["search of a film's placings with PET-MAD (72 atoms): 64 s on 16 vCPUs (Intel Xeon).", "r²SCAN+rVV10 relaxation of a slab, 6 runs (24 to 72 atoms): 40 to 718 s each on 16 vCPUs (Intel Xeon).", "r²SCAN+rVV10 levels of a slab (72 atoms): 77 s on 16 vCPUs (Intel Xeon)."]}